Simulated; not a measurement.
{"formula": "Nb3CS3", "space_group": "P2_1/m", "property": "Bader charges", "method": {"name": "r²SCAN, with Bader's analysis of the density", "program": "our DFT code", "known_error": "In our tests on over 100 crystals, our DFT code's and VASP's mean charges of an element differed by 0.01 e in the median, and by about 0.3 e at most, in perchlorates, where our DFT code's match a calculation with all the electrons."}, "notes": ["Sites are numbered by element in the order of the structure's list, and are given only where an element's atoms differ by 0.05 e or more.", "A Bader charge is not an oxidation state: in a salt it's usually smaller, and in an alloy it also counts how the atoms share the space.", "Our own script averages the atoms' charges, and gives any maximum of the density on a bond between two like atoms of a non-metal or metalloid to those atoms.", "Electrons between the atoms, as in an electride, count as an atom's unless the density has a maximum there."], "values": {"mean_charges_e": {"Nb": 1.65, "C": -1.91, "S": -1.01}, "charges_of_unlike_sites_e": {"Nb1": 1.71, "Nb2": 1.65, "Nb3": 1.59, "S1": -1.02, "S2": -0.9, "S3": -1.12}, "mean_basin_volumes_Å3": {"Nb": 12.3, "C": 11.7, "S": 22.0}}, "structure": {"cell": {"a": 7.027, "b": 3.348, "c": 9.741, "beta": 90.43}, "sites": [["Nb", "2e", 0.0882, 0.25, 0.3863], ["Nb", "2e", 0.1338, 0.25, 0.8392], ["Nb", "2e", 0.6807, 0.25, 0.3674], ["C", "2e", 0.1161, 0.25, 0.6114], ["S", "2e", 0.1237, 0.25, 0.1242], ["S", "2e", 0.6177, 0.25, 0.1216], ["S", "2e", 0.6187, 0.25, 0.6238]], "relaxed_in": "r²SCAN", "starting_structure": "a calculated one from the Alexandria database"}, "ground_state": {"method": "r²SCAN", "program": "our DFT code", "energy_above_hull_meV_per_atom": 49, "magnetic_order": "none"}, "run_times": {"this_property": ["Our DFT code, r²SCAN single point with Bader charges (14 atoms, 400 k-points): 17 s on 16 vCPUs (AMD EPYC)."]}}